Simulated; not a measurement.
{"formula": "HfZrCu2Si4", "space_group": "P4mm", "property": "Bader charges", "method": {"name": "r²SCAN, with Bader's analysis of the density", "program": "our DFT code", "known_error": "In our tests on over 100 crystals, our DFT code's and VASP's mean charges of an element differed by 0.01 e in the median, and by about 0.3 e at most, in perchlorates, where our DFT code's match a calculation with all the electrons."}, "notes": ["Sites are numbered by element in the order of the structure's list, and are given only where an element's atoms differ by 0.05 e or more.", "A Bader charge is not an oxidation state: in a salt it's usually smaller, and in an alloy it also counts how the atoms share the space.", "Our own script averages the atoms' charges, and gives any maximum of the density on a bond between two like atoms of a non-metal or metalloid to those atoms.", "Electrons between the atoms, as in an electride, count as an atom's unless the density has a maximum there.", "The values leave out spin–orbit coupling."], "values": {"mean_charges_e": {"Hf": 1.53, "Zr": 1.49, "Cu": -0.28, "Si": -0.62}, "charges_of_unlike_sites_e": {"Si1": -0.64, "Si2": -0.66, "Si3": -0.58}, "mean_basin_volumes_Å3": {"Hf": 13.5, "Zr": 13.8, "Cu": 12.3, "Si": 17.6}}, "structure": {"cell": {"a": 3.674, "c": 9.05}, "sites": [["Hf", "1a", 0, 0, 0], ["Zr", "1b", 0.5, 0.5, 0.4687], ["Cu", "2c", 0.5, 0, 0.7378], ["Si", "1a", 0, 0, 0.5701], ["Si", "1b", 0.5, 0.5, 0.9059], ["Si", "2c", 0.5, 0, 0.2325]], "relaxed_in": "r²SCAN", "starting_structure": "a calculated one from the Open Quantum Materials Database"}, "ground_state": {"method": "r²SCAN", "program": "our DFT code", "energy_above_hull_meV_per_atom": 21, "magnetic_order": "none"}, "run_times": {"this_property": ["Our DFT code, r²SCAN single point with Bader charges (8 atoms, 726 k-points): 31 s on 4 vCPUs (AMD EPYC)."]}}